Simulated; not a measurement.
{"step": "SiH3CH3* → CH3* + SiH3*", "face": "C54-TiSi₂(131)", "about": "Part of a network of reactions for the thermal atomic layer deposition of TiSi2 on itself. The slab was cut from the crystal at rev-vdW-DF2's lattice (a = 4.805, b = 8.267, c = 8.541 Å), and is 7.5 Å thick, with its lowest 50% of atoms held and Si and Ti outermost. In rev-vdW-DF2 its surface energy is 10% above that of the lowest face that was tried, (111), at chemical potentials midway between those of the film's equilibria with its two neighbouring solids. In rev-vdW-DF2's tests of this slab with Cl, CO and an adatom, a finer k-mesh than the energies' moved an energy of adsorption by up to 0.01 eV (0.8%), a wider cell (where the site was the same) by 0.008 eV (0.5%), and more held layers by 0.01 eV (0.7%), where the percentages are of those energies' mean size. By rev-vdW-DF2's static energies this ending would take up more Si even at the film's Si-poor limit, so a lone fragment here binds to a face that would probably be partly covered. The film is taken to be this form of the crystal, though it may grow in another, or be amorphous.", "method": "Plane-wave PAW DFT in our DFT code. rev-vdW-DF2 made the structures and vibrations, from starts that learned potentials proposed, and r²SCAN+rVV10, optB88-vdW and RPBE are single points on those structures. optB88-vdW is close kin to rev-vdW-DF2, so their agreement shows little, and RPBE has no dispersion, so it binds large fragments too weakly. A star marks what is adsorbed. Each fragment is alone in its cell on a clean face, where a film that grows is crowded and rough. Energies are electronic, with no zero-point energy unless they say so. The slab is Ti24Si48, with its lowest 36 atoms held, in a cell of 1.11 nm² by 25 Å, with a dipole correction. Its k-mesh is 2×2 shifted for structures and 3×3 shifted for energies, which are extrapolated from a Gaussian smearing of 0.2 eV. Each energy had a search for lower electronic states. rev-vdW-DF2's also tested for a magnet, and the other methods have spin only where it found one. Wavenumbers are with the slab held still, so by the reduced mass the stretch of a bond to one of its atoms is too low, by up to about half where that atom is much the lighter. Reactants and products are each at their lowest found, and apart, from runs that aren't among those timed here. For a metal complex that any cycle doses, a whole silane, H2, O2, O3 and N2O, that is only among the forms in which it lands from the gas. Free molecules and solids were relaxed in rev-vdW-DF2 too, in cells and meshes of their own, and each method has one cutoff for them and the slab. Atoms count as bonded within 1.22 times the sum of their covalent radii plus 0.1 Å, and hollows of different stacking aren't told apart.", "search": "The learned potential PET-MAD began 18 scans and 40 guesses with the bonds half made, and refined the lowest, which it also tried at 24 other places. Another learned potential climbed from 32 copies of the lowest tops. DFT tried 3 of the lowest paths, and a lower one may exist. Moves between sites and conformers are taken to be faster than the step. One calculator jumped between all these structures, which is the likely cause of any warning on its trajectory's energy.", "known_errors": ["Against 15 barriers of small molecules on Ru, Rh, Ir and NiAl, derived from measurements (three are those of functionals that match molecular beams, one of them RPBE), the mean absolute error was 0.41 eV (46% of the mean size) in rev-vdW-DF2, 0.50 (55%) in r²SCAN+rVV10, 0.35 (39%) in optB88-vdW and 0.16 (18%) in RPBE. On average rev-vdW-DF2 put the 7 from the gas 0.56 eV (77%) too low, the 5 splittings on the surface 0.29 eV (31%) too low and the 3 recombinations 0.28 eV (22%) too high. In rev-vdW-DF2, 29 differences between them of over 0.2 eV (0.87 on average) were 58% off, and 86% had the right sign. So rev-vdW-DF2 missed our pass mark (0.2 eV and 25%, with differences under 50% off and 85% right in sign). RPBE met it. Trends between faces are barely tested. No measured case had a halogen, a precursor or a large ligand, or was on Mo or a silicide.", "A random 162 steps were searched again on PET-MAD alone, about three times as hard and from another seed. In rev-vdW-DF2 its top was over 0.1 eV lower (about 14% of a typical barrier) in 24, and that much higher in 11. Only 10 of the lower ones were converged saddles that lead to the products, and those were at most 0.5 eV lower.", "As a test of the program alone, VASP made r²SCAN+rVV10 single points on the same structures for 1099 steps of smaller fragments without spin. Its barriers differed from our DFT code's by a mean 0.004 eV (0.6% of their mean size), and by at most 0.03."], "outcome": "The top is a saddle that was converged on DFT's forces, with a negative curvature along its mode. DFT relaxations from its two sides gave the structures before and after it. Those could stop at 0.05 eV/Å, so either may be a shelf and no true minimum.", "reaction_energy_eV": {"rev-vdW-DF2": -0.38, "r²SCAN+rVV10": -0.5, "optB88-vdW": -0.34, "RPBE": -0.28, "range": "0.22 eV, 59% of their mean size (0.16 eV without RPBE)", "signs": "agree"}, "in_rev-vdW-DF2": {"apart": {"SiH3CH3*": "Si to 2 Ti; H to 1 Ti (×2)", "CH3*": "C to 1 Si", "SiH3*": "Si to 3 Si and 2 Ti; H to 1 Ti (×2)"}, "along_the_path": {"before": {"eV_against_the_top_on_the_structures_mesh": -1.15, "parting_C1–Si5_Å": 1.89, "bonded": "Si to 2 Ti; H to 1 Ti (×2)"}, "top": {"eV_against_the_top_on_the_structures_mesh": 0.0, "parting_C1–Si5_Å": 2.23, "bonded": "C to 1 Si; Si to 1 Si and 2 Ti; H to 1 Ti (×2)"}, "after": {"eV_against_the_top_on_the_structures_mesh": -0.86, "parting_C1–Si5_Å": 3.92, "bonded": "C to 1 Si; Si to 2 Si and 2 Ti; H to 1 Ti (×2)"}}, "at_the_top": {"bonds_to_the_slab_Å": {"C1–Si(s)": [2.14], "Si5–Si(s)": [2.46], "Si5–Ti(s)": [2.51, 2.56], "H6–Ti(s)": [1.85], "H8–Ti(s)": [1.9]}, "own_bonds_Å": {"C1–H2": 1.1, "C1–H3": 1.1, "C1–H4": 1.11, "C1–Si5": 2.23, "Si5–H6": 1.67, "Si5–H7": 1.5, "Si5–H8": 1.64}, "bader_charge_e": -0.83, "bader_charges_e": {"C1": -0.73, "H2": 0.04, "H3": 0.04, "H4": 0.04, "Si5": 1.62, "H6": -0.58, "H7": -0.64, "H8": -0.63}, "work_function_eV": {"clean": 4.38, "with_it": 4.1}, "d_band_centre_of_the_bonded_atoms_when_clean_eV": 1.09, "largest_move_of_a_slab_atom_Å": 0.17, "wavenumbers_cm-1": "228i 130 152 183 197 330 367 490 568 618 697 708 743 1201 1217 1311 1357 1378 1381 1409 2104 2857 2946 3023"}}, "run_times": ["a search for a fragment's poses with the learned potential PET-MAD (80 atoms): 286 s on 16 vCPUs (Intel Xeon).", "a search for a step's saddles with the learned potential PET-MAD (80 atoms): 1,125 s on 16 vCPUs (AMD EPYC).", "rev-vdW-DF2 search for a saddle and its ends in our DFT code, with the learned potential PET-MAD choosing the steps, 2 runs (80 atoms): 348 to 3,906 s each on 16 vCPUs (AMD EPYC).", "rev-vdW-DF2 relaxation of a slab in our DFT code (72 atoms): 31 s on 16 vCPUs (AMD EPYC).", "rev-vdW-DF2 single point on a slab in our DFT code, with a search for lower electronic states, 3 runs (72 to 80 atoms): 14 to 344 s each on 16 vCPUs (AMD EPYC, Intel Xeon).", "r²SCAN+rVV10 single point on a slab in our DFT code, with a search for lower electronic states, 2 runs (72 to 80 atoms): 104 to 109 s each on 16 vCPUs (AMD EPYC).", "optB88-vdW single point on a slab in our DFT code, with a search for lower electronic states, 2 runs (72 to 80 atoms): 31 to 34 s each on 16 vCPUs (AMD EPYC).", "RPBE single point on a slab in our DFT code, with a search for lower electronic states, 2 runs (72 to 80 atoms): 26 to 40 s each on 16 vCPUs (AMD EPYC, Intel Xeon).", "searches for saddles and their ends with a learned potential, and not DFT (80 atoms): 28 s on one shared H100.", "rev-vdW-DF2 force constants of an adsorbate by finite differences in our DFT code, 2 runs (80 atoms): 229 to 864 s each on 16 vCPUs (AMD EPYC, Intel Xeon)."]}